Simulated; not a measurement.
{"title": "Selective deposition: a molecule's loss from a full layer of BuSH [butanethiol] on Cu₂O(100) with 5.6 bridging OH per nm² (a model of copper's native oxide), by heat", "notation": "A star marks what is bound to the surface. Where an atom or a bond is called the face's, it may be the layer's.", "scope": "Only a few sorts of loss were searched, and “the by-product” is whatever leaves the layer. The molecule's going back as it came isn't among them. A step that takes a proton of the face's was tried only for a molecule with one nearby. No other isomer of what leaves was searched.", "series": [{"series": "Selective deposition: a molecule's loss from a layer of BuSH [butanethiol] on each surface, by heat", "what_changes": "the surface"}, {"series": "Selective deposition: a molecule's loss from a layer of each inhibitor on Cu₂O(100) with 5.6 bridging OH per nm² (a model of copper's native oxide), by heat", "what_changes": "the inhibitor"}], "method": {"slab": "The slab was cut from the bulk crystal, with 4 planes of Cu, and an H on each outer O of both sides, so that every Cu is Cu(I) with two bonds. The whole slab was relaxed, and its lower half then held. Three anneals of 1.5 ps from 550 K in r²SCAN+rVV10 found no lower form. It carries a layer of C₄H₉S from BuSH, held by S–Cu bonds, in place of some of the face's OH (BuSH + OH* → C₄H₉S* + H₂O), with 8 in the cell, or 5.6 per nm². Learned potentials proposed that packing, and it's full by our own criterion. For each sort of loss up to three molecules were tried, from the half that the potential finds better held (or the nearest pairs, for a disulfide), and the easiest is given. A weaker one may go sooner, and the last ones later. For this record DFT relaxed all but the 56 held atoms of the slab's 216 (Cu₆₄C₃₂H₈₀S₈O₃₂), in a periodic cell of 11.96 by 11.96 Å at 90° (1.43 nm²) that is 30 Å high.", "dft": "Plane-wave PAW DFT, with a cutoff of 540 eV (around which the plane waves fade out), the Γ point alone, Gaussian smearing of 0.01 eV and a dipole correction. Each gas is one molecule in a box, at the same cutoff. Structures were converged on r²SCAN+rVV10's own forces, to 0.03 eV/Å unless a doubt says otherwise, by our optimiser, in which a learned potential only chooses the next point. Each energy is then a single point with a search for lower electronic states, magnetic ones included. The values in HSE06-D3(BJ), optB88-vdW and rev-vdW-DF2 are such single points on r²SCAN+rVV10's structures, and not those methods' own minima or saddles. ωB97M-V was run only where r²SCAN+rVV10 gives the slab a gap of over 1.2 eV in all the states concerned.", "search_for_reactions": "The sorts of reaction were chosen by rule, from the molecule's groups and the face's sites. Each was searched with the potential PET-MAD (PET-MAD-S 1.6, learned from r²SCAN without spin), with D3(BJ) added, from many conformers at a few sites of each kind, by climbing from half-made bonds and by driving them. DFT followed the likeliest paths of the likeliest sorts, going by their tops and by how firmly their products are held. A product is its own path's, and a lower one may lie at another site. A saddle has a negative curvature in DFT, and was followed down on both sides. No barrier was searched for between the layer and a path's own start. A lower path, or another reaction altogether, may exist.", "warnings": "The optimiser's points go through the program's interface for dynamics, which can warn of a trajectory's energy whenever the search jumps to an unrelated structure. A real change of electronic state at a given structure shows against its single point, and is then listed as a doubt.", "states": "All of these are r²SCAN+rVV10's, unless a key names another method. An atom's number is its place in the cell, and a bonded neighbour is any atom within about 1.3 times the sum of the covalent radii, which at a saddle can be a mere contact. Energies count from the surface before the step, with any arriving gas far away. An imaginary wavenumber is from DFT's curvature along a direction that the optimiser's model gave, so its size is a lower limit. A slab's gap and edges are those of the whole thin slab at its k-points, surface states and underside included, so they aren't the material's own. Where a molecule has no bound empty level, its LUMO is a state of its box. The dipole is the whole cell's, and is positive where its positive end is on top. Lists of vibrations hold the other atoms still, and so can give a smaller imaginary one. Positions are those of the molecule and the atoms that hold it, with the vacuum along +z."}, "known_errors": ["This method's transition states missed our check against measurements: r²SCAN+rVV10 put 18 of 19, mostly of small molecules on silicon and metals, lower against the gas than experiments do, and was off by 0.38 eV on average (76% of their mean size, or 3.7 decades in a rate at 250 °C), and rev-vdW-DF2 by 0.30 eV (59%). A second check judged r²SCAN+rVV10's mean errors by pass marks that we fixed beforehand. Its measurements are mostly of small molecules, and its desorptions mostly of weakly bound ones, near 200 K. The 55 free-energy barriers to desorption from metals were 22% off, mostly too high, which passes, but is no better than guessing one value for all (rev-vdW-DF2 was 30% off, mostly too low, and misses). Without Au and Ag r²SCAN+rVV10's error is 32%, which would miss. The 31 on bare oxides and graphite were 18% off, which passes (rev-vdW-DF2 was 29% off, and misses). The 20 prefactors of desorption were 1.5 decades off, mostly too high, which only just passes, but is no better than guessing one value for all. The 16 free-energy barriers to a first reaction on metals were 26% off, mostly too low, which misses (rev-vdW-DF2 was 26% off, mostly too low, and misses). The 14 free-energy barriers to a layer's decomposition on metals were 51% off, mostly too high, which misses, and is no better than guessing one value for all (rev-vdW-DF2 was 50% off, and misses). The worst was four times too high, in a perfect layer that left its fragments no free site, and 3 more layers gave no value. The 10 chances that a precursor reacts at a collision were 4.2 decades off, too high in 8, which misses, and is no better than guessing one value for all (rev-vdW-DF2 was 4.0 decades off, too high in 8, and misses). About half of those references are our estimates from the dose that saturates a face, whereas the calculation is for its best site. The 12 chances that H₂ or CH₄ reacts at a collision with a metal were 1.6 decades off, too high in 12, which passes (rev-vdW-DF2 was 1.0 decades off, too high in 10, and passes). The 43 full layers' densities were 27% off, which misses. On metals the outcome was right for 42 of 43 molecules that react on heating, and 18 of 27 that leave whole, which misses. Another 5 of its slowest cases hadn't ended. No rate was checked for a precursor of Mo, Ru or Hf, on a native oxide, or for any precursor on a layer.", "Outside the rates, energies are electronic ones, extrapolated to no smearing, with no zero-point, thermal or entropy terms and no spin–orbit coupling. They hold for this slab and coverage, and the slab's size wasn't varied for this case.", "The layer is one small, perfect patch, and its neighbours' rearranging adds noise to every energy. A molecule beside a gap, a step or an earlier loss may go much sooner. One that has made further bonds to the face or to its neighbours, which this layer leaves out, may go much later.", "These are calculated steps on ideal slabs, and no forecast of whether or where a film grows, even where the methods agree. A rule that we built on such steps called 22 of 50 published cases of selective deposition rightly (44%), where always saying “no selectivity” gets 25."], "doubts": ["A real native oxide is disordered, can have Cu(II) at its top, and has the metal beneath it. This slab has none of those, and no Cu that lacks a bond."], "reactions": [{"sort": "loss of an alkene", "equation": "C₄H₉S* → C₄H₈ + SH*", "reacting_bonds": {"where_the_path's_search_began": "with a hydrogen going to an S atom bonded to one C and two Cu, for the third molecule that was tried", "bonds_to_form": ["H171–S165"], "bonds_to_break": ["S165–C164", "C163–H171"]}, "outcome": "Two saddles were found on the path.", "values": [{"quantity": "energy of the highest saddle, from the surface before it", "eV": {"r²SCAN+rVV10": 2.48, "HSE06-D3(BJ)": 2.95, "optB88-vdW": 2.52, "rev-vdW-DF2": 2.46}, "agreement": "The slab's 4 methods with dispersion agree on the sign, and span 0.49 eV, or 20% of r²SCAN+rVV10's value."}, {"quantity": "reaction energy with all the products on the surface, from the surface before it", "eV": {"r²SCAN+rVV10": 1.03, "HSE06-D3(BJ)": 1.06, "optB88-vdW": 0.89, "rev-vdW-DF2": 0.91}, "agreement": "The slab's 4 methods with dispersion agree on the sign, and span 0.17 eV, or 17% of r²SCAN+rVV10's value."}, {"quantity": "reaction energy with the by-product in the gas, from the surface before it", "eV": {"r²SCAN+rVV10": 1.5, "HSE06-D3(BJ)": 1.52, "optB88-vdW": 1.53, "rev-vdW-DF2": 1.35}, "agreement": "The slab's 4 methods with dispersion agree on the sign, and span 0.18 eV, or 12% of r²SCAN+rVV10's value."}, {"quantity": "desorption energy of the by-product, which includes the surface's relaxation afterwards, with no barrier searched for", "eV": {"r²SCAN+rVV10": 0.47, "HSE06-D3(BJ)": 0.47, "optB88-vdW": 0.64, "rev-vdW-DF2": 0.44}, "agreement": "The slab's 4 methods with dispersion agree on the sign, and span 0.20 eV, or 43% of r²SCAN+rVV10's value."}], "notes": ["Where two minima follow each other on the path, the saddle between them wasn't located. They can differ in conformation or in bonding."], "states": [{"state": "the path's start", "is": "a minimum", "energy_eV": 0.15, "lengths_Å": {"H171–S165": 2.97, "S165–C164": 1.85, "C163–H171": 1.1}}, {"state": "saddle 1", "is": "a saddle", "energy_eV": 1.97, "lengths_Å": {"H171–S165": 4.01, "S165–C164": 2.69, "C163–H171": 1.09}, "angles_deg": {"C164–S165–H171": 29, "C163–H171–S165": 57}, "imaginary_wavenumber_per_cm": 229, "bonded_neighbours_Å": {"C163": "H171 1.09, H172 1.10, C164 1.48, C162 1.53", "C164": "H173 1.08, H174 1.08, C163 1.48, Cu81 2.27", "S165": "Cu82 2.10, Cu90 2.16, Cu95 2.47", "H171": "C163 1.09"}, "bader_charges_e": {"C163": 0.07, "C164": -0.14, "S165": -0.67, "H171": -0.01}, "gap_eV": {"r²SCAN+rVV10": 0.88, "HSE06-D3(BJ)": 1.65}, "dipole_e_Å": 0.45, "other_bonds_since_the_reactants": "Cu81–C164 and Cu95–S165 formed"}, {"state": "intermediate 1", "is": "a minimum", "energy_eV": 1.88, "lengths_Å": {"H171–S165": 4.45, "S165–C164": 3.09, "C163–H171": 1.09}, "other_bonds_since_the_reactants": "Cu81–C164 and Cu95–S165 formed"}, {"state": "intermediate 2", "is": "a minimum", "energy_eV": 1.91, "lengths_Å": {"H171–S165": 2.91, "S165–C164": 3.41, "C163–H171": 1.09}, "other_bonds_since_the_reactants": "Cu81–C164, Cu85–S165 and Cu95–S165 formed"}, {"state": "saddle 2", "is": "a saddle", "energy_eV": 2.48, "lengths_Å": {"H171–S165": 1.77, "S165–C164": 3.63, "C163–H171": 1.25}, "angles_deg": {"C164–S165–H171": 21, "C163–H171–S165": 168}, "imaginary_wavenumber_per_cm": 251, "bonded_neighbours_Å": {"C163": "H172 1.09, H171 1.25, C164 1.40, C162 1.53", "C164": "H174 1.08, H173 1.08, C163 1.40", "S165": "Cu82 2.11, Cu90 2.15, Cu95 2.64, Cu85 2.70", "H171": "C163 1.25"}, "bader_charges_e": {"C163": -0.06, "C164": -0.13, "S165": -0.68, "H171": 0.16}, "gap_eV": {"r²SCAN+rVV10": 0.72, "HSE06-D3(BJ)": 1.47}, "dipole_e_Å": 0.49, "other_bonds_since_the_reactants": "Cu85–S165 and Cu95–S165 formed"}, {"state": "the path's end", "is": "a minimum", "energy_eV": 1.03, "lengths_Å": {"H171–S165": 1.35, "S165–C164": 3.9, "C163–H171": 4.43}, "bonded_neighbours_Å": {"C163": "H172 1.09, C164 1.33, C162 1.49", "C164": "H174 1.09, H173 1.09, C163 1.33", "S165": "H171 1.35, Cu90 2.14, Cu82 2.15", "H171": "S165 1.35"}, "bader_charges_e": {"C163": -0.04, "C164": -0.06, "S165": -0.37, "H171": -0.01}, "gap_eV": {"r²SCAN+rVV10": 1.23, "HSE06-D3(BJ)": 2.44}, "dipole_e_Å": 0.43}, {"state": "the surface after the step", "is": "a minimum", "lengths_Å": {"H171–S165": 1.35}, "bonded_neighbours_Å": {"S165": "H171 1.35, Cu90 2.14, Cu82 2.15", "H171": "S165 1.35"}, "bader_charges_e": {"S165": -0.37, "H171": -0.01}, "gap_eV": {"r²SCAN+rVV10": 1.23, "HSE06-D3(BJ)": 2.44}, "band_edges_from_the_vacuum_eV": {"r²SCAN+rVV10": {"highest_filled": -3.7, "lowest_empty": -2.47}, "HSE06-D3(BJ)": {"highest_filled": -4.45, "lowest_empty": -2.01}}, "dipole_e_Å": 0.39}, {"state": "the leaving gas", "is": "a molecule of C₄H₈", "bonded_neighbours_Å": {"C163": "H172 1.09, C164 1.33, C162 1.50", "C164": "H174 1.08, H173 1.08, C163 1.33"}, "bader_charges_e": {"C163": -0.03, "C164": -0.05}, "homo_lumo_gap_eV": {"r²SCAN+rVV10": 6.05, "HSE06-D3(BJ)": 6.52}}], "vibrations_at_its_top": {"method": "r²SCAN+rVV10, harmonic, with imaginary wavenumbers written as negative", "moving_atoms": "C4H9CuS", "zero_point_energy_less_the_reactants_eV": -0.18, "wavenumbers_per_cm": [3270, 3140, 3102, 3080, 3058, 3042, 3012, 3002, 1554, 1492, 1483, 1469, 1424, 1387, 1381, 1294, 1280, 1267, 1199, 1153, 1077, 1057, 1000, 953, 866, 831, 789, 786, 556, 432, 366, 322, 295, 282, 275, 258, 222, 159, 138, 128, 103, 93, 78, 76, -324]}, "positions_Å": {"saddle 2": "Cu82 6.34 10.40 13.84; Cu85 9.07 7.55 13.87; Cu90 6.32 7.65 13.74; Cu95 9.06 10.43 13.96; C161 5.06 9.18 19.54; C162 5.66 9.36 18.15; C163 5.03 8.40 17.15; C164 3.83 8.79 16.53; S165 7.20 9.00 15.17; H166 3.99 9.37 19.53; H167 5.21 8.16 19.90; H168 5.52 9.85 20.27; H169 6.74 9.19 18.18; H170 5.51 10.38 17.79; H171 5.87 8.53 16.24; H172 5.09 7.35 17.45; H173 3.72 9.83 16.25; H174 2.95 8.19 16.44", "the surface after the step": "Cu82 6.10 10.34 13.85; Cu90 6.11 7.60 13.86; S165 6.40 8.97 15.48; H171 5.14 8.98 15.98"}}], "other_sorts_that_were_searched": [{"sort": "joining as a disulfide", "equation": "2 C₄H₉S* → (C₄H₉S)₂", "outcome": "The potential ranked it behind those above, so DFT didn't follow it."}], "rates": {"about": "Rates are by transition-state theory, from each named method's energies on r²SCAN+rVV10's structures, with a value for each temperature. The spread is the range of the methods' logarithms. rev-vdW-DF2 and optB88-vdW are close kin, so their agreement shows little. Gases are ideal, with their translation, rigid rotation, symmetry number and spin. Calculated vibrations are r²SCAN+rVV10's harmonic ones, of the whole molecule and of the surface's light atoms that it engages. A small imaginary one counts as real, and any under 50 cm⁻¹ is raised to that. Every site is taken to cover 0.2 nm², to match the calculated one, to ignore its neighbours and to trap each molecule that strikes it while it's empty. Desorption follows from that by detailed balance. “At once” marks a constant over kT/h, about 10¹³ s⁻¹, where this theory fails and no spread is given. A reaction's rate is how fast an unreacted site is converted for good, if that were its only reaction. A layer's group that leaves as a molecule counts as lost only once it's in the gas. Tunnelling, other conformers and a weakly bound molecule's free gliding are left out, so the spread isn't the whole error. These are single steps on an ideal face, and not rates of growth.", "celsius": [150, 250, 350, 450], "reactions": [{"equation": "C₄H₉S* → C₄H₈ + SH*", "vibrations": "calculated", "over_its_transition_state": {"log10_prefactor_per_second_at_250_C": 13.1, "arrhenius_activation_energy_eV_at_250_C": {"r²SCAN+rVV10": 2.34, "rev-vdW-DF2": 2.32, "optB88-vdW": 2.39, "HSE06-D3(BJ)": 2.81}, "log10_rate_constant_per_second": {"r²SCAN+rVV10": [-14.8, -9.5, -5.8, -3.2], "rev-vdW-DF2": [-14.6, -9.3, -5.7, -3.1], "optB88-vdW": [-15.3, -9.9, -6.2, -3.5], "HSE06-D3(BJ)": [-20.5, -14.1, -9.7, -6.5], "spread": [5.9, 4.8, 4.0, 3.4]}}, "log10_reverse_rate_constant_per_second": {"r²SCAN+rVV10": [-6.5, -3.3, -1.2, 0.4], "rev-vdW-DF2": [-7.7, -4.3, -2.0, -0.3], "optB88-vdW": [-8.8, -5.1, -2.7, -0.9], "HSE06-D3(BJ)": [-11.8, -7.6, -4.8, -2.7], "spread": [5.3, 4.3, 3.6, 3.1]}, "desorption_of_its_by_product": {"log10_prefactor_per_second_at_250_C": 15.8, "arrhenius_activation_energy_eV_at_250_C": {"r²SCAN+rVV10": 0.36, "rev-vdW-DF2": 0.33, "optB88-vdW": 0.53, "HSE06-D3(BJ)": 0.36}, "log10_rate_constant_per_second": {"r²SCAN+rVV10": [11.5, 12.3, 12.9, "at once"], "rev-vdW-DF2": [11.8, 12.6, 13.1, "at once"], "optB88-vdW": [9.4, 10.7, 11.5, 12.0], "HSE06-D3(BJ)": [11.5, 12.3, 12.9, "at once"], "spread": [2.4, 1.9, 1.6, null]}}, "log10_rate_per_site_per_second": {"r²SCAN+rVV10": [-14.8, -9.5, -5.8, -3.2], "rev-vdW-DF2": [-14.6, -9.3, -5.7, -3.1], "optB88-vdW": [-15.3, -9.9, -6.2, -3.5], "HSE06-D3(BJ)": [-20.5, -14.1, -9.7, -6.5], "spread": [5.9, 4.8, 4.0, 3.4]}}]}, "run_times": ["r²SCAN+rVV10 relaxation, with the learned potential PET-MAD choosing the steps, 2 runs (204 to 216 atoms): 70 to 131 s each on 16 vCPUs (AMD EPYC).", "r²SCAN+rVV10 single point, with a search for lower electronic states, 8 runs (204 to 216 atoms): 175 to 657 s each on 16 vCPUs (AMD EPYC).", "search for the step's paths with the learned potential PET-MAD and D3(BJ), 2 runs (216 atoms): 1,447 to 5,735 s each on 32 vCPUs (AMD EPYC).", "r²SCAN+rVV10 search for saddles and their ends in the DFT code, with the learned potential PET-MAD choosing the steps (216 atoms): 5,796 s on 16 vCPUs (AMD EPYC).", "r²SCAN+rVV10 relaxation of a molecule in the DFT code, with the learned potential PET-MAD choosing the steps (12 atoms): 40 s on 8 vCPUs (AMD EPYC).", "r²SCAN+rVV10 single point of a molecule in the DFT code, with a search for lower electronic states (12 atoms): 65 s on 8 vCPUs (AMD EPYC).", "rev-vdW-DF2 single point of a molecule in the DFT code, with a search for lower electronic states (12 atoms): 29 s on 8 vCPUs (AMD EPYC).", "optB88-vdW single point of a molecule in the DFT code, with a search for lower electronic states (12 atoms): 28 s on 8 vCPUs (AMD EPYC).", "HSE06-D3(BJ) single point of a molecule in the DFT code, with a search for lower electronic states (12 atoms): 32 s on 8 vCPUs (AMD EPYC).", "rev-vdW-DF2 single point, with a search for lower electronic states (216 atoms): 139 s on 16 vCPUs (AMD EPYC).", "optB88-vdW single point, with a search for lower electronic states (216 atoms): 133 s on 16 vCPUs (AMD EPYC).", "HSE06-D3(BJ) single point, with a search for lower electronic states (216 atoms): 33 s on one H200.", "rev-vdW-DF2 single points on 4 structures in the DFT code, with a search for lower electronic states (216 atoms): 795 s on 16 vCPUs (AMD EPYC).", "optB88-vdW single points on 4 structures in the DFT code, with a search for lower electronic states (216 atoms): 842 s on 16 vCPUs (AMD EPYC).", "HSE06-D3(BJ) single points on 4 structures in the DFT code, with a search for lower electronic states (216 atoms): 117 s on one H200.", "r²SCAN+rVV10 force constants by finite differences in the DFT code, 7 runs (204 to 216 atoms): 352 to 2,428 s each on 16 vCPUs (AMD EPYC).", "r²SCAN+rVV10 force constants by finite differences in the DFT code (12 atoms): 428 s on 8 vCPUs (AMD EPYC)."]}